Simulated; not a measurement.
{"formula": "Sr2Zn2Sb3", "space_group": "C2/m", "property": "relaxed structure and formation energy", "method": {"name": "r²SCAN+rVV10", "program": "dft", "known_error": "On compounds with a large volume per atom in our tests, it missed measured formation enthalpies by 0.06 eV per atom and volumes by 1.7% on average. Its competing phases and elements may have used any of our builds. Put on one zero, their energies agreed within 0.13 meV per atom in nine of ten, but about one magnetic run in fifty ended in another state."}, "notes": ["A learned potential took the relaxation's first steps, and DFT finished it. No distortion of lower symmetry was looked for, except any that an order of spins or orbitals brings, so the crystal may be unstable against one.", "The values with spin–orbit coupling rest on a further run, with no atom moved. All the others leave it out.", "The hull is built from a list of measured and predicted phases of these elements, in the same method. Most of those were relaxed by a learned potential and then loosely by DFT, which in a few left the potential's cell as it was.", "A label such as Sr1 counts that element's sites, in the structure's order.", "The formation energy is relative to fcc Sr (ferromagnetic in r²SCAN+rVV10, unlike the real metal; the moments lower that metal by about 8 meV per Sr atom), hcp Zn and rhombohedral Sb.", "Our list of phases has no other structure of this formula, so none was compared.", "Its two gaps alone don't show whether spin–orbit coupling has inverted the bands."], "caution": "Some of these results are doubtful; see the notes after them.", "structure": {"cell": {"a": 17.222, "b": 4.567, "c": 12.651, "beta": 126.65}, "sites": [["Sr", "4i", 0.1003, 0, 0.4426], ["Sr", "4i", 0.2384, 0, 0.8426], ["Zn", "4i", 0.0924, 0, 0.154], ["Zn", "4i", 0.4611, 0, 0.1914], ["Sb", "4i", 0.1068, 0, 0.9535], ["Sb", "4i", 0.3453, 0, 0.6989], ["Sb", "4i", 0.4162, 0, 0.3673]], "relaxed_in": "r²SCAN+rVV10", "before_relaxation": {"source": "a calculated one, made by putting other elements into a structure from the Materials Project or the Crystallography Open Database and relaxing it with the learned potential PET-OMat", "space_group": "C2/m", "cell": {"a": 17.396, "b": 4.623, "c": 12.833, "beta": 126.53}, "sites": [["Sr", "4i", 0.0988, 0, 0.4397], ["Sr", "4i", 0.2392, 0, 0.8444], ["Zn", "4i", 0.0947, 0, 0.1567], ["Zn", "4i", 0.4631, 0, 0.193], ["Sb", "4i", 0.1056, 0, 0.9522], ["Sb", "4i", 0.3422, 0, 0.6958], ["Sb", "4i", 0.4166, 0, 0.3683]]}}, "values": {"formation_energy_eV_per_atom": -0.772, "energy_above_hull_meV_per_atom": 0, "cohesive_energy_eV_per_atom": 3.01, "band_gap_eV": 0.11, "gap_is_direct": false, "least_direct_gap_eV": 0.14, "density_g_per_cm3": 5.59, "volume_Å3_per_atom": 28.51, "magnetic_order": "none", "formation_energy_with_spin_orbit_eV_per_atom": -0.772, "band_gap_with_spin_orbit_eV": 0.05, "least_direct_gap_with_spin_orbit_eV": 0.13, "dimensions_of_bonding": 3, "is_polar": false, "nearest_neighbours_Å": {"Zn–Sb": 2.69, "Sr–Sb": 3.27}, "neighbours": {"Sr1": "7 Sb at 3.36 to 3.54 Å and 3 Zn (2 at 3.46 and 1 at 3.57 Å) [1 more Sb at 4.06 Å]", "Sr2": "6 Sb (1 at 3.27, 2 at 3.28 and 3 at 3.30 Å) and 3 Zn (2 at 3.68 and 1 at 3.74 Å)", "Zn1": "4 Sb (1 at 2.69, 2 at 2.73 and 1 at 2.84 Å), 3 Zn (1 at 3.24 and 2 at 3.44 Å) and 3 Sr (1 at 3.57 and 2 at 3.68 Å)", "Zn2": "4 Sb (2 at 2.72, 1 at 2.74 and 1 at 2.76 Å), 2 Zn at 3.44 Å and 3 Sr (2 at 3.46 and 1 at 3.74 Å)", "Sb1": "4 Zn (1 at 2.69, 2 at 2.72 and 1 at 2.84 Å) and 3 Sr (2 at 3.28 and 1 at 3.30 Å)", "Sb2": "3 Zn (2 at 2.73 and 1 at 2.74 Å) and 4 Sr (1 at 3.27, 2 at 3.36 and 1 at 3.46 Å)", "Sb3": "1 Zn at 2.76 Å, 1 Sb at 2.84 Å (Zn–Sb–Sb 112°) and 6 Sr (2 at 3.30, 2 at 3.45 and 2 at 3.54 Å)"}, "lowest_mixture_of_other_formulas": [{"formula": "Sr2ZnSb2", "space_group": "Ibam", "share_of_atoms": 0.357, "formation_energy_eV_per_atom": -1.017, "structure_is_by_analogy": true}, {"formula": "SrZn2Sb2", "space_group": "P-3m1", "share_of_atoms": 0.357, "formation_energy_eV_per_atom": -0.593, "structure_is_from": "the Materials Project"}, {"formula": "SrZnSb2", "space_group": "Pnma", "share_of_atoms": 0.286, "formation_energy_eV_per_atom": -0.69, "structure_is_from": "the Materials Project"}], "energy_above_that_mixture_meV_per_atom": 0}, "notes_on_the_results": {"notes": ["With a gap as narrow as this crystal's, r²SCAN+rVV10 can put the wrong valley lowest, as it does in Ge.", "The relaxed crystal is itself among the listed phases, one built by analogy with a form of Sr₂Zn₂As₃.", "No moments survive from a start with parallel spins.", "The band gap is indirect, from a point near k = (0.34, 0, 0.23) to a point near k = (0.61, 0, 0.04). At their nearest, the two edges' k-points lie 0.11 Å⁻¹ apart. The least direct gap lies at a point near k = (0.56, 0, 0.08). Here k is in the reciprocal axes of the conventional cell.", "In r²SCAN+rVV10, a gap as narrow as this crystal's is often half the real one, or less."]}, "run_times": {"relaxation_and_ground_state": ["The learned potential PET-MAD, first guess at the structure, which DFT may not use (14 atoms): 12 s on 4 vCPUs (AMD EPYC).", "r²SCAN+rVV10 single point, 6 runs (14 atoms): from 6 s (36 k-points, light settings) to 27 s (108 k-points) on 4 vCPUs, summing to 1.8 min.", "r²SCAN+rVV10 relaxation (14 atoms, 54 k-points, 6 steps): 22 s on 4 vCPUs (AMD EPYC 9R45).", "r²SCAN+rVV10 single point with band energies, 3 runs (14 atoms, 81 k-points): from 18 s (bands at 10 k-points) to 79 s (bands at 116 k-points) on 4 vCPUs, summing to 2.0 min.", "r²SCAN+rVV10 single point with band energies (14 atoms, 81 k-points, bands at 33 k-points): 7 s on 16 vCPUs (AMD EPYC).", "r²SCAN+rVV10+SOC single point with band energies (14 atoms, 36 k-points, bands at 13 k-points): 3 s on one H100 GPU.", "r²SCAN+rVV10+SOC single point with band energies (14 atoms, 36 k-points, with a search for the band edges over many further k-points): 16 s on 16 vCPUs (AMD EPYC).", "Together these used 23 vCPU-minutes and 3 s of an H100."]}}